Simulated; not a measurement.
{"material": "amorphous La₀.₈Ba₀.₂O₁.₄ on SiGe", "family": "amorphous insulators on silicon, germanium and other cubic channels", "design": {"channel": "SiGe", "host": "La", "guest": "Ba", "share": 0.2, "nitrogen": 0}, "what": "one periodic stack of amorphous La₀.₈Ba₀.₂O₁.₄ and SiGe(001), with two interfaces", "formula": "Ba9La36Ge44O79Si44", "method": "A stack is periodic, with two abrupt interfaces on SiGe(001), and has no native oxide, interlayer, hydrogen or fixed charge. The insulator has just enough extra anions to take the electrons of the faces' cut bonds. The channel is an unstrained, ordered cell of eight atoms, and not a random alloy. The insulator was melted and quenched between the faces by the learned potential PET-MAD, with every mass set to 25 u, under restraints that keep the channel whole, its back bonds free of anions, the anions apart and the film unpolarised. Then r²SCAN relaxed it for up to about eight steps at one k-point, with the channel's inner planes held, and lined up the two sides by the potentials at their atoms. The insulator's edges are medians over 6 cells of the glass alone, which PET-MAD quenched and r²SCAN relaxed. They are from PBE0 with 1/ε∞ of exact exchange, in one snapshot of PET-MAD's zero-point and 300 K vibrations. The channel's edges are HSE06's at r²SCAN's lattice, with the valence edge raised as spin–orbit coupling raises r²SCAN's. The code is our DFT code, but for the channel's lattice and spin–orbit shift and the glass's ε∞, which are VASP's.", "check_against_measurements": {"summary": "This method failed its check, against internal photoemission from one group on 12 channels and photoemission from seven groups on silicon. Between channels, a change in the insulator's conduction edge over the channel's valence edge was 0.68 eV off (root mean square), where 0.5 was allowed and predicting no change gives 0.70. A change of insulator was 0.69 eV off for electrons, against 0.64, and 0.87 for holes, against 0.92. Without silica, both were about twice as far off as predicting no change. Against internal photoemission, the conduction edges of insulators other than silica lay 0.5 eV too low on silicon, on average, and 0.5 eV too high on germanium. Barriers for holes were 0.7 eV too high on average, and Al₂O₃'s and HfO₂'s on silicon 0.9 to 2.3 eV too high. Nine of the alloy channels weren't compared, SiGe among them. The channel's gap, which the barrier for electrons subtracts, is unchecked, as are the density, the permittivity and the bonds.", "properties": {}}, "caveats": ["The potential feels no long-range field, and it sets where the ions near the interface end up, and so the interface's dipole. Melting eight pairs again in r²SCAN moved their mean barriers by up to 0.7 eV, and the standard errors leave that out.", "A stack has a gap if r²SCAN gives it over 0.3 eV at its one k-point. The others are averaged in, and the mean is unsound if they are the majority.", "By our own rule, a cell is partly crystallised if its cations' strongest Bragg peak is over half a perfect crystal's. Glassy ones have 0.15 to 0.4 of it, and some lie between.", "The hybrid's gaps of these glasses can miss those of real films by about 2 eV either way. Silica's is 9.9 eV against a measured 8.9 (Afanas'ev and Stesmans, 2000)."], "this_stack": {"electron_barrier_ev": 1.484, "hole_barrier_ev": 2.384, "r2scan_gap_at_one_k_point_ev": 0.77}, "mean_of_all_stacks": {"electron_barrier_ev": 1.757, "hole_barrier_ev": 2.113, "percent_with_a_gap": 100.0}, "partly_crystallised": false, "strongest_bragg_peak_of_the_cations": 0.34, "mean_atom_of_the_channel_faces": {"bonds_to_insulator_anions": 2.062, "bonds_to_insulator_cations": 0.0, "bonds_along_the_face": 0.0, "share_with_under_four_bonds": 0.0}, "largest_force_left_ev_angstrom": 0.35, "quench_ps": 13.8, "structure_from_learned_potential": {"lattice_angstrom": [[11.106, 0.0, 0.0], [0.0, 11.106, 0.0], [0.0, 0.0, 35.021]], "sites_fractional": [["Si", 0.0072, 0.0692, 0.4263], ["Ge", 0.2493, 0.2292, 0.4057], ["Si", 0.0353, 0.5259, 0.3978], ["Ge", 0.2385, 0.7552, 0.3909], ["Si", 0.51, 0.0222, 0.3936], ["Ge", 0.7205, 0.2449, 0.3959], ["Si", 0.5259, 0.5305, 0.3972], ["Ge", 0.7407, 0.7355, 0.3905], ["Si", 0.1306, 0.3713, 0.3625], ["Ge", 0.3717, 0.127, 0.3557], ["Si", 0.1033, 0.8948, 0.3593], ["Ge", 0.3821, 0.6279, 0.3566], ["Si", 0.614, 0.3839, 0.3558], ["Ge", 0.8914, 0.1221, 0.3667], ["Si", 0.6185, 0.8786, 0.3561], ["Ge", 0.8899, 0.6184, 0.3554], ["Si", 0.0048, 0.2495, 0.3213], ["Ge", 0.2416, 0.9966, 0.3176], ["Si", 0.0091, 0.7557, 0.3174], ["Ge", 0.2495, 0.4977, 0.3189], ["Si", 0.4996, 0.252, 0.3169], ["Ge", 0.7555, 0.0053, 0.3203], ["Si", 0.5025, 0.7515, 0.3164], ["Ge", 0.7486, 0.4998, 0.317], ["Si", 0.1223, 0.125, 0.2775], ["Ge", 0.3778, 0.375, 0.2775], ["Si", 0.1223, 0.625, 0.2775], ["Ge", 0.3778, 0.875, 0.2775], ["Si", 0.6223, 0.125, 0.2775], ["Ge", 0.8778, 0.375, 0.2775], ["Si", 0.6223, 0.625, 0.2775], ["Ge", 0.8778, 0.875, 0.2775], ["Si", 0.0027, 0.0, 0.2378], ["Ge", 0.2472, 0.25, 0.2378], ["Si", 0.0027, 0.5, 0.2378], ["Ge", 0.2472, 0.75, 0.2378], ["Si", 0.5027, 0.0, 0.2378], ["Ge", 0.7472, 0.25, 0.2378], ["Si", 0.5027, 0.5, 0.2378], ["Ge", 0.7472, 0.75, 0.2378], ["Si", 0.1223, 0.375, 0.1982], ["Ge", 0.3778, 0.125, 0.1982], ["Si", 0.1223, 0.875, 0.1982], ["Ge", 0.3778, 0.625, 0.1982], ["Si", 0.6223, 0.375, 0.1982], ["Ge", 0.8778, 0.125, 0.1982], ["Si", 0.6223, 0.875, 0.1982], ["Ge", 0.8778, 0.625, 0.1982], ["Si", 0.0027, 0.25, 0.1586], ["Ge", 0.2472, 0.0, 0.1586], ["Si", 0.0027, 0.75, 0.1586], ["Ge", 0.2472, 0.5, 0.1586], ["Si", 0.5027, 0.25, 0.1586], ["Ge", 0.7472, 0.0, 0.1586], ["Si", 0.5027, 0.75, 0.1586], ["Ge", 0.7472, 0.5, 0.1586], ["Si", 0.1223, 0.125, 0.1189], ["Ge", 0.3778, 0.375, 0.1189], ["Si", 0.1223, 0.625, 0.1189], ["Ge", 0.3778, 0.875, 0.1189], ["Si", 0.6223, 0.125, 0.1189], ["Ge", 0.8778, 0.375, 0.1189], ["Si", 0.6223, 0.625, 0.1189], ["Ge", 0.8778, 0.875, 0.1189], ["Si", 0.0058, 0.9991, 0.0788], ["Ge", 0.2486, 0.2482, 0.078], ["Si", 0.0041, 0.4995, 0.0793], ["Ge", 0.2497, 0.7487, 0.0782], ["Si", 0.4977, 0.0059, 0.0811], ["Ge", 0.7452, 0.252, 0.0799], ["Si", 0.5075, 0.4964, 0.078], ["Ge", 0.7524, 0.7445, 0.0795], ["Si", 0.1173, 0.369, 0.0394], ["Ge", 0.388, 0.133, 0.0376], ["Si", 0.1242, 0.8758, 0.0376], ["Ge", 0.3894, 0.6256, 0.0389], ["Si", 0.6231, 0.3693, 0.0365], ["Ge", 0.8812, 0.1304, 0.0427], ["Si", 0.6191, 0.8756, 0.0467], ["Ge", 0.888, 0.6272, 0.0381], ["Si", 0.979, 0.2614, 0.9992], ["Ge", 0.272, 0.989, 0.9998], ["Si", 0.0319, 0.7299, 0.9976], ["Ge", 0.2387, 0.5094, 0.0039], ["Si", 0.5319, 0.2234, 0.994], ["Ge", 0.7366, 0.0079, 0.0098], ["Si", 0.4964, 0.7784, 0.0035], ["Ge", 0.7749, 0.4804, 0.0005], ["La", 0.9538, 0.7208, 0.47], ["La", 0.3742, 0.4359, 0.8251], ["O", 0.5588, 0.4387, 0.868], ["O", 0.8826, 0.6213, 0.8823], ["Ba", 0.7522, 0.8664, 0.7331], ["La", 0.0683, 0.5999, 0.735], ["O", 0.5993, 0.8257, 0.586], ["O", 0.7408, 0.5385, 0.9546], ["O", 0.1243, 0.6414, 0.4079], ["O", 0.8227, 0.5681, 0.5012], ["La", 0.4359, 0.8912, 0.9199], ["O", 0.3329, 0.3883, 0.6905], ["O", 0.1355, 0.6278, 0.9887], ["O", 0.2534, 0.0218, 0.9497], ["O", 0.9768, 0.6146, 0.7955], ["O", 0.1246, 0.8184, 0.8754], ["La", 0.2278, 0.9386, 0.4757], ["O", 0.2174, 0.5551, 0.8514], ["O", 0.6416, 0.7275, 0.871], ["La", 0.8004, 0.0865, 0.9209], ["O", 0.1082, 0.5899, 0.6284], ["O", 0.2205, 0.4505, 0.7725], ["O", 0.073, 0.2363, 0.7929], ["O", 0.4478, 0.1384, 0.7227], ["La", 0.908, 0.6022, 0.644], ["La", 0.5915, 0.8357, 0.4624], ["O", 0.3997, 0.6789, 0.6446], ["La", 0.6395, 0.9307, 0.84], ["La", 0.9518, 0.7803, 0.8375], ["La", 0.5192, 0.8562, 0.6493], ["La", 0.5867, 0.4937, 0.4941], ["O", 0.8252, 0.218, 0.6437], ["O", 0.5683, 0.9712, 0.7782], ["La", 0.2426, 0.0646, 0.6288], ["O", 0.079, 0.4124, 0.9028], ["Ba", 0.4979, 0.5317, 0.9346], ["O", 0.7001, 0.9749, 0.6691], ["La", 0.7745, 0.7481, 0.9275], ["O", 0.7231, 0.2697, 0.9147], ["O", 0.863, 0.8945, 0.8914], ["O", 0.6149, 0.017, 0.905], ["O", 0.1529, 0.1031, 0.4235], ["O", 0.5422, 0.793, 0.7127], ["La", 0.1834, 0.3926, 0.647], ["La", 0.8491, 0.9855, 0.6243], ["O", 0.4691, 0.2696, 0.9555], ["O", 0.0948, 0.0158, 0.5272], ["O", 0.418, 0.9472, 0.8595], ["O", 0.9983, 0.4913, 0.4413], ["Ba", 0.2672, 0.548, 0.4662], ["O", 0.2565, 0.926, 0.7851], ["O", 0.6593, 0.3122, 0.5226], ["O", 0.1337, 0.2108, 0.6853], ["O", 0.3249, 0.9317, 0.6737], ["O", 0.0589, 0.9685, 0.6241], ["La", 0.2098, 0.7609, 0.6547], ["Ba", 0.328, 0.7579, 0.828], ["O", 0.2655, 0.8521, 0.5917], ["La", 0.2138, 0.278, 0.9294], ["O", 0.4738, 0.0618, 0.616], ["O", 0.4076, 0.4976, 0.5204], ["O", 0.4055, 0.2542, 0.7956], ["La", 0.1611, 0.6216, 0.9105], ["La", 0.2662, 0.2675, 0.7389], ["La", 0.0763, 0.8418, 0.5647], ["O", 0.7052, 0.3088, 0.443], ["O", 0.935, 0.7135, 0.6991], ["La", 0.5889, 0.1727, 0.7717], ["O", 0.7848, 0.513, 0.5943], ["La", 0.7899, 0.3046, 0.5771], ["O", 0.8042, 0.9395, 0.97], ["Ba", 0.2393, 0.0931, 0.8314], ["Ba", 0.4351, 0.5854, 0.7164], ["O", 0.5801, 0.7069, 0.5112], ["La", 0.8913, 0.1588, 0.8144], ["La", 0.7579, 0.6953, 0.5562], ["O", 0.3906, 0.0707, 0.5135], ["O", 0.7644, 0.0758, 0.5699], ["La", 0.6792, 0.56, 0.8342], ["O", 0.6098, 0.1244, 0.4081], ["O", 0.3872, 0.872, 0.9917], ["O", 0.9985, 0.4409, 0.6907], ["O", 0.0122, 0.1049, 0.8786], ["O", 0.2199, 0.2543, 0.6005], ["O", 0.8867, 0.3677, 0.9837], ["O", 0.2766, 0.4656, 0.9565], ["La", 0.5455, 0.225, 0.8846], ["O", 0.9428, 0.167, 0.4547], ["O", 0.239, 0.7001, 0.7181], ["La", 0.0608, 0.9552, 0.9185], ["O", 0.9364, 0.2657, 0.5334], ["O", 0.9937, 0.7681, 0.9549], ["O", 0.8851, 0.832, 0.5216], ["O", 0.3501, 0.7044, 0.9106], ["O", 0.6265, 0.6319, 0.4125], ["O", 0.6368, 0.1205, 0.9864], ["La", 0.8705, 0.4159, 0.9065], ["La", 0.932, 0.2477, 0.6994], ["O", 0.3309, 0.2745, 0.8784], ["O", 0.3158, 0.2654, 0.4503], ["La", 0.8711, 0.3665, 0.4789], ["O", 0.3026, 0.7776, 0.4375], ["O", 0.7979, 0.188, 0.751], ["O", 0.5115, 0.576, 0.7989], ["O", 0.5655, 0.7483, 0.964], ["O", 0.8883, 0.7759, 0.6036], ["O", 0.4701, 0.4812, 0.4366], ["O", 0.8672, 0.3666, 0.8406], ["Ba", 0.4063, 0.6771, 0.5688], ["O", 0.0098, 0.9433, 0.4507], ["La", 0.5196, 0.1767, 0.4723], ["La", 0.3901, 0.9293, 0.7375], ["La", 0.8772, 0.0441, 0.5096], ["O", 0.4526, 0.988, 0.4354], ["O", 0.1428, 0.7568, 0.5035], ["La", 0.0608, 0.436, 0.8229], ["La", 0.5563, 0.0104, 0.5582], ["Ba", 0.197, 0.224, 0.5303], ["O", 0.834, 0.9196, 0.8068], ["Ba", 0.581, 0.1827, 0.6638], ["O", 0.6737, 0.1437, 0.8346], ["O", 0.651, 0.0087, 0.4938], ["O", 0.782, 0.7971, 0.4359], ["O", 0.0281, 0.1864, 0.9631]]}, "structure_after_r2scan": {"lattice_angstrom": [[11.106, 0.0, 0.0], [0.0, 11.106, 0.0], [0.0, 0.0, 35.021]], "sites_fractional": [["Si", 0.9924, 0.0735, 0.4256], ["Ge", 0.239, 0.2279, 0.4036], ["Si", 0.0266, 0.5235, 0.3968], ["Ge", 0.2309, 0.7541, 0.3904], ["Si", 0.5052, 0.0233, 0.3905], ["Ge", 0.7109, 0.2483, 0.3941], ["Si", 0.5143, 0.5311, 0.3949], ["Ge", 0.7317, 0.7357, 0.3893], ["Si", 0.1251, 0.3713, 0.3613], ["Ge", 0.3633, 0.1269, 0.3541], ["Si", 0.097, 0.8943, 0.3585], ["Ge", 0.3744, 0.6322, 0.3552], ["Si", 0.6062, 0.3843, 0.354], ["Ge", 0.8827, 0.1269, 0.3664], ["Si", 0.6156, 0.8782, 0.3542], ["Ge", 0.8829, 0.6203, 0.3554], ["Si", 0.0009, 0.2475, 0.3205], ["Ge", 0.2377, 0.9923, 0.3166], ["Si", 0.007, 0.7528, 0.317], ["Ge", 0.2468, 0.4966, 0.3181], ["Si", 0.4955, 0.249, 0.316], ["Ge", 0.7544, 0.0053, 0.3197], ["Si", 0.5002, 0.7505, 0.3152], ["Ge", 0.746, 0.4985, 0.3165], ["Si", 0.1223, 0.125, 0.2775], ["Ge", 0.3778, 0.375, 0.2775], ["Si", 0.1223, 0.625, 0.2775], ["Ge", 0.3778, 0.875, 0.2775], ["Si", 0.6223, 0.125, 0.2775], ["Ge", 0.8778, 0.375, 0.2775], ["Si", 0.6223, 0.625, 0.2775], ["Ge", 0.8778, 0.875, 0.2775], ["Si", 0.0027, 0.0, 0.2378], ["Ge", 0.2472, 0.25, 0.2378], ["Si", 0.0027, 0.5, 0.2378], ["Ge", 0.2472, 0.75, 0.2378], ["Si", 0.5027, 0.0, 0.2378], ["Ge", 0.7472, 0.25, 0.2378], ["Si", 0.5027, 0.5, 0.2378], ["Ge", 0.7472, 0.75, 0.2378], ["Si", 0.1223, 0.375, 0.1982], ["Ge", 0.3778, 0.125, 0.1982], ["Si", 0.1223, 0.875, 0.1982], ["Ge", 0.3778, 0.625, 0.1982], ["Si", 0.6223, 0.375, 0.1982], ["Ge", 0.8778, 0.125, 0.1982], ["Si", 0.6223, 0.875, 0.1982], ["Ge", 0.8778, 0.625, 0.1982], ["Si", 0.0027, 0.25, 0.1586], ["Ge", 0.2472, 0.0, 0.1586], ["Si", 0.0027, 0.75, 0.1586], ["Ge", 0.2472, 0.5, 0.1586], ["Si", 0.5027, 0.25, 0.1586], ["Ge", 0.7472, 0.0, 0.1586], ["Si", 0.5027, 0.75, 0.1586], ["Ge", 0.7472, 0.5, 0.1586], ["Si", 0.1223, 0.125, 0.1189], ["Ge", 0.3778, 0.375, 0.1189], ["Si", 0.1223, 0.625, 0.1189], ["Ge", 0.3778, 0.875, 0.1189], ["Si", 0.6223, 0.125, 0.1189], ["Ge", 0.8778, 0.375, 0.1189], ["Si", 0.6223, 0.625, 0.1189], ["Ge", 0.8778, 0.875, 0.1189], ["Si", 0.0054, 0.9984, 0.0787], ["Ge", 0.2497, 0.2474, 0.0781], ["Si", 0.0029, 0.4996, 0.0791], ["Ge", 0.2486, 0.7493, 0.0784], ["Si", 0.4968, 0.0062, 0.0809], ["Ge", 0.7454, 0.2514, 0.0795], ["Si", 0.5064, 0.4961, 0.0782], ["Ge", 0.7519, 0.7454, 0.0797], ["Si", 0.1164, 0.3667, 0.0394], ["Ge", 0.3855, 0.1309, 0.0364], ["Si", 0.122, 0.8742, 0.0369], ["Ge", 0.3861, 0.6236, 0.0394], ["Si", 0.6207, 0.3679, 0.0361], ["Ge", 0.8795, 0.1272, 0.0418], ["Si", 0.6177, 0.8747, 0.0466], ["Ge", 0.8844, 0.6268, 0.0377], ["Si", 0.9775, 0.2605, 0.999], ["Ge", 0.2712, 0.9842, 0.9991], ["Si", 0.0292, 0.7266, 0.9974], ["Ge", 0.2371, 0.5077, 0.0041], ["Si", 0.5302, 0.2223, 0.9932], ["Ge", 0.7329, 0.0068, 0.0089], ["Si", 0.4929, 0.7751, 0.0045], ["Ge", 0.7733, 0.4776, 0.0006], ["La", 0.9352, 0.7176, 0.469], ["La", 0.3784, 0.4344, 0.8232], ["O", 0.559, 0.4351, 0.8656], ["O", 0.8574, 0.6142, 0.8808], ["Ba", 0.7289, 0.8322, 0.7315], ["La", 0.0535, 0.5865, 0.7338], ["O", 0.5801, 0.8155, 0.5848], ["O", 0.7396, 0.5332, 0.9544], ["O", 0.1189, 0.6366, 0.4057], ["O", 0.8029, 0.5677, 0.4988], ["La", 0.4388, 0.8808, 0.9191], ["O", 0.332, 0.3704, 0.6889], ["O", 0.1333, 0.6252, 0.9885], ["O", 0.2489, 0.016, 0.9492], ["O", 0.9859, 0.5957, 0.7961], ["O", 0.1209, 0.809, 0.8757], ["La", 0.2087, 0.9338, 0.4753], ["O", 0.2218, 0.5507, 0.8518], ["O", 0.611, 0.7279, 0.8794], ["La", 0.7978, 0.0791, 0.9185], ["O", 0.096, 0.5787, 0.6241], ["O", 0.2251, 0.4441, 0.7705], ["O", 0.0732, 0.2337, 0.7911], ["O", 0.4322, 0.1221, 0.7222], ["La", 0.8974, 0.5871, 0.6412], ["La", 0.5713, 0.8316, 0.4608], ["O", 0.3754, 0.6643, 0.6427], ["La", 0.6277, 0.9155, 0.8391], ["La", 0.9422, 0.7565, 0.8377], ["La", 0.4963, 0.8452, 0.6478], ["La", 0.5686, 0.49, 0.4923], ["O", 0.8066, 0.2065, 0.6427], ["O", 0.5554, 0.9576, 0.7768], ["La", 0.2189, 0.0615, 0.6312], ["O", 0.0753, 0.4105, 0.9029], ["Ba", 0.4979, 0.5274, 0.9336], ["O", 0.6768, 0.9618, 0.6678], ["La", 0.7665, 0.7467, 0.929], ["O", 0.7221, 0.2619, 0.9109], ["O", 0.8538, 0.8868, 0.8888], ["O", 0.6102, 0.0142, 0.9043], ["O", 0.1379, 0.1078, 0.422], ["O", 0.521, 0.7761, 0.71], ["La", 0.179, 0.3874, 0.6462], ["La", 0.8245, 0.9749, 0.6233], ["O", 0.4685, 0.2661, 0.954], ["O", 0.0756, 0.0099, 0.525], ["O", 0.4057, 0.9448, 0.8599], ["O", 0.988, 0.4875, 0.4402], ["Ba", 0.2518, 0.5431, 0.4654], ["O", 0.2391, 0.9244, 0.7846], ["O", 0.6524, 0.3121, 0.5196], ["O", 0.1278, 0.1978, 0.6832], ["O", 0.3061, 0.9207, 0.6731], ["O", 0.0359, 0.9664, 0.622], ["La", 0.1908, 0.7502, 0.6538], ["Ba", 0.3121, 0.7571, 0.8286], ["O", 0.2451, 0.8395, 0.5903], ["La", 0.2136, 0.2752, 0.9293], ["O", 0.4529, 0.0535, 0.614], ["O", 0.3891, 0.4837, 0.5187], ["O", 0.4077, 0.2493, 0.7947], ["La", 0.1632, 0.6155, 0.9116], ["La", 0.2612, 0.2561, 0.7386], ["La", 0.0577, 0.836, 0.5642], ["O", 0.6917, 0.3118, 0.4404], ["O", 0.9192, 0.695, 0.697], ["La", 0.5817, 0.1559, 0.7695], ["O", 0.7664, 0.5045, 0.5923], ["La", 0.7734, 0.2953, 0.5767], ["O", 0.7991, 0.9358, 0.9691], ["Ba", 0.2332, 0.0892, 0.8317], ["Ba", 0.4144, 0.5732, 0.718], ["O", 0.5534, 0.7018, 0.509], ["La", 0.8857, 0.1782, 0.8144], ["La", 0.7379, 0.689, 0.5554], ["O", 0.3729, 0.0573, 0.5095], ["O", 0.7424, 0.0688, 0.5683], ["La", 0.6689, 0.581, 0.8355], ["O", 0.6038, 0.125, 0.4051], ["O", 0.386, 0.8682, 0.9909], ["O", 0.9893, 0.4279, 0.6871], ["O", 0.0029, 0.0973, 0.8761], ["O", 0.2039, 0.2482, 0.5997], ["O", 0.8839, 0.3651, 0.9835], ["O", 0.2756, 0.462, 0.957], ["La", 0.5411, 0.2174, 0.8818], ["O", 0.9241, 0.1673, 0.454], ["O", 0.2206, 0.6894, 0.7172], ["La", 0.0579, 0.9476, 0.9165], ["O", 0.9226, 0.2611, 0.533], ["O", 0.9901, 0.7623, 0.9543], ["O", 0.8648, 0.8271, 0.52], ["O", 0.347, 0.6975, 0.9121], ["O", 0.6186, 0.629, 0.409], ["O", 0.6358, 0.121, 0.9856], ["La", 0.8654, 0.4119, 0.9058], ["La", 0.9233, 0.2341, 0.6969], ["O", 0.3261, 0.2721, 0.8774], ["O", 0.3092, 0.2657, 0.4469], ["La", 0.8536, 0.365, 0.4793], ["O", 0.2957, 0.7747, 0.4367], ["O", 0.7962, 0.1834, 0.7508], ["O", 0.5029, 0.5844, 0.798], ["O", 0.5649, 0.7402, 0.966], ["O", 0.8725, 0.7637, 0.6018], ["O", 0.4555, 0.483, 0.4339], ["O", 0.8712, 0.3645, 0.8396], ["Ba", 0.38, 0.6623, 0.568], ["O", 0.9934, 0.9436, 0.4475], ["La", 0.5043, 0.1689, 0.4708], ["La", 0.3741, 0.9154, 0.7374], ["La", 0.8574, 0.0391, 0.5083], ["O", 0.4446, 0.9871, 0.4313], ["O", 0.1245, 0.751, 0.5017], ["La", 0.0732, 0.4277, 0.8237], ["La", 0.5338, 0.9985, 0.5571], ["Ba", 0.1715, 0.2212, 0.5306], ["O", 0.7724, 0.8022, 0.8053], ["Ba", 0.5577, 0.173, 0.6629], ["O", 0.6725, 0.1293, 0.8316], ["O", 0.6333, 0.006, 0.4918], ["O", 0.7657, 0.7979, 0.4347], ["O", 0.028, 0.1891, 0.9622]]}, "definitions": "The barrier for holes is the channel's valence edge less the insulator's, and that for electrons is the insulator's conduction edge less the channel's. By our own rule, the glass's valence edge passes over one filled level for every 20 anions, which in oxides usually puts it 0.2 to 0.7 eV under the highest, and with nitrogen can put it further. Its conduction edge passes over up to as many empty levels that are spread over fewer than ten atoms.", "run_times": ["r²SCAN and HSE06 on the channel's crystal in our DFT code (8 atoms): 40 s on 16 vCPUs (AMD EPYC).", "melt, quench and vibrations of the glass with PET-MAD, 6 runs (96 atoms): 1,049 to 1,125 s each on 4 vCPUs (Intel Xeon).", "r²SCAN relaxation of the glass in our DFT code, 6 runs (96 atoms): 147 to 1,349 s each on 16 vCPUs (AMD EPYC, Intel Xeon).", "levels of the glass in our DFT code, once with HSE06 and twice with dielectric-dependent PBE0, 6 runs (96 atoms): 417 to 1,288 s each on 16 vCPUs (AMD EPYC, Intel Xeon).", "melt and quench of the insulator on the channel with PET-MAD, 10 runs (212 atoms): 478 to 1,056 s each on 16 vCPUs (AMD EPYC, Intel Xeon).", "r²SCAN relaxation of the stack in our DFT code, 10 runs (212 atoms): 218 to 585 s each on 16 vCPUs (AMD EPYC, Intel Xeon)."]}